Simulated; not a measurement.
{"formula": "Ag4Au8Ga", "space_group": "Pmm2", "property": "relaxed structure and formation energy", "method": {"name": "r²SCAN", "program": "dft", "known_error": "On alloys and other crystals with few anions or none in our tests, it missed measured formation enthalpies by 0.05 eV per atom and volumes by 1.5% on average. Its competing phases and elements may have used any of our builds. Put on one zero, their energies agreed within 0.13 meV per atom in nine of ten, but about one magnetic run in fifty ended in another state."}, "notes": ["A learned potential took the relaxation's first steps, and DFT finished it. No distortion of lower symmetry was looked for, except any that an order of spins or orbitals brings, so the crystal may be unstable against one.", "The values with spin–orbit coupling rest on a further run, with no atom moved. All the others leave it out.", "The hull is built from a list of measured and predicted phases of these elements, in the same method. Most of those were relaxed by a learned potential and then loosely by DFT, which in a few left the potential's cell as it was.", "In our tests the cohesive energies of 22 transition metals missed by 0.4 eV per atom on average, and a compound carries its elements' errors in proportion.", "The states at the Fermi level are averaged over about 0.1 eV.", "A label such as Ag1 counts that element's sites, in the structure's order.", "The formation energy is relative to fcc Ag, fcc Au and α-Ga.", "Our list of phases has no other structure of this formula, so none was compared."], "values": {"formation_energy_eV_per_atom": -0.039, "energy_above_hull_meV_per_atom": 53, "cohesive_energy_eV_per_atom": 3.25, "band_gap_eV": 0.0, "states_at_fermi_level_per_eV_per_atom": 0.25, "unenhanced_sommerfeld_coefficient_mJ_per_K2_per_mol_of_atoms": 0.59, "density_g_per_cm3": 14.41, "volume_Å3_per_atom": 18.42, "magnetic_order": "none", "formation_energy_with_spin_orbit_eV_per_atom": -0.039, "band_gap_with_spin_orbit_eV": 0.0, "states_at_fermi_level_with_spin_orbit_per_eV_per_atom": 0.26, "dimensions_of_bonding": 3, "is_polar": true, "nearest_neighbours_Å": {"Au–Ga": 2.42, "Au–Au": 2.85, "Ag–Au": 2.86}, "neighbours": {"Ag1 and Ag3": "10 Au at 2.86 to 2.98 Å and 2 Ag at 2.91 Å [cuboctahedron]", "Ag2": "10 Au at 2.86 to 2.93 Å and 2 Ag at 3.00 Å [cuboctahedron]", "Ag4": "6 Au (4 at 2.87 and 2 at 2.99 Å) and 2 Ag at 3.00 Å", "Au1 and Au7": "8 Au at 2.86 to 2.95 Å and 4 Ag at 2.91 to 2.93 Å [cuboctahedron]", "Au2": "1 Ga at 2.42 Å, 2 Au at 2.85 Å and 6 Ag at 2.87 Å", "Au3 and Au8": "6 Ag at 2.86 to 2.91 Å and 6 Au at 2.90 to 2.98 Å [cuboctahedron]", "Au4 and Au6": "2 Ga at 2.62 Å, 6 Au at 2.86 to 2.98 Å and 2 Ag at 2.98 Å", "Au5": "6 Au (2 at 2.85, 2 at 2.93 and 2 at 2.95 Å) and 6 Ag (4 at 2.86 and 2 at 2.99 Å) [cuboctahedron]", "Ga": "5 Au (1 at 2.42 and 4 at 2.62 Å)"}, "shortest_distances_of_other_pairs_Å": {"Ag–Ga": 3.63}, "lowest_mixture_of_other_formulas": [{"formula": "Ag2Au3", "space_group": "P4/m", "share_of_atoms": 0.705, "formation_energy_eV_per_atom": -0.071, "structure_is_from": "OQMD"}, {"formula": "Au3Ga2", "space_group": "Pnma", "share_of_atoms": 0.192, "formation_energy_eV_per_atom": -0.187, "structure_is_from": "Alexandria"}, {"formula": "AgAu3", "space_group": "Pm-3m", "share_of_atoms": 0.103, "formation_energy_eV_per_atom": -0.06, "structure_is_from": "the Materials Project"}], "energy_above_that_mixture_meV_per_atom": 53}, "structure": {"cell": {"a": 4.045, "b": 4.054, "c": 14.597}, "sites": [["Ag", "1a", 0, 0, 0], ["Ag", "1b", 0, 0.5, 0.4324], ["Ag", "1c", 0.5, 0, 0.1436], ["Ag", "1d", 0.5, 0.5, 0.5842], ["Au", "1a", 0, 0, 0.2886], ["Au", "1a", 0, 0, 0.5712], ["Au", "1b", 0, 0.5, 0.1428], ["Au", "1b", 0, 0.5, 0.8502], ["Au", "1c", 0.5, 0, 0.4334], ["Au", "1c", 0.5, 0, 0.8505], ["Au", "1d", 0.5, 0.5, 0.287], ["Au", "1d", 0.5, 0.5, 1.0002], ["Ga", "1a", 0, 0, 0.7369]], "relaxed_in": "r²SCAN", "before_relaxation": {"source": "a calculated one from the Alexandria database", "space_group": "Pmm2", "cell": {"a": 4.101, "b": 4.103, "c": 14.712}, "sites": [["Ag", "1a", 0, 0, 0], ["Ag", "1b", 0, 0.5, 0.4313], ["Ag", "1c", 0.5, 0, 0.1436], ["Ag", "1d", 0.5, 0.5, 0.5839], ["Au", "1a", 0, 0, 0.2884], ["Au", "1a", 0, 0, 0.5698], ["Au", "1b", 0, 0.5, 0.1429], ["Au", "1b", 0, 0.5, 0.8515], ["Au", "1c", 0.5, 0, 0.4322], ["Au", "1c", 0.5, 0, 0.8509], ["Au", "1d", 0.5, 0.5, 0.2866], ["Au", "1d", 0.5, 0.5, 0.9999], ["Ga", "1a", 0, 0, 0.7366]]}}, "notes_on_the_results": {"notes": ["No lower state came from starting with parallel spins."]}, "run_times": {"relaxation_and_ground_state": ["The learned potential PET-MAD, first guess at the structure, which DFT may not use (13 atoms): 15 s on 4 vCPUs (AMD EPYC).", "r²SCAN single point, 4 runs (13 atoms): from 45 s (140 k-points, light settings) to 81 s (140 k-points, spin-polarised, light settings) on 4 vCPUs (Intel Xeon), summing to 4.2 min.", "r²SCAN single point (13 atoms, 396 k-points): 25 s on 16 vCPUs (Intel Xeon).", "r²SCAN relaxation, 2 runs (13 atoms, 5 steps): 26 s (168 k-points) and 47 s (396 k-points) on 16 vCPUs (Intel Xeon).", "r²SCAN single point with band energies (13 atoms, 196 k-points, bands at 190 k-points): 55 s on 16 vCPUs (Intel Xeon).", "r²SCAN single point with density of states (13 atoms, 96 k-points, 768-point k-mesh for the density of states): 52 s on 16 vCPUs (Intel Xeon).", "r²SCAN+SOC single point with density of states (13 atoms, 96 k-points, 768-point k-mesh for the density of states): 1.7 min on 16 vCPUs (Intel Xeon).", "Together these used 1.7 vCPU-hours."]}}